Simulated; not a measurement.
{"property": "capture of carriers at a defect's level", "host": "Hf₀.₅Zr₀.₅O₂ in hafnia's polar orthorhombic form, with Hf and Zr in alternate (001) planes", "formula": "HfZrO4", "space_group": "Pc", "defect": "C on a site of O next to F on a site of O", "symbol": "C_O–F_O", "level": "(+3/+2)", "lies_on": "site 1 of O's 4 kinds (1 Hf and 2 Zr at a mean 2.11 Å in the crystal) and site 2 of O's 4 kinds (2 Hf and 1 Zr at a mean 2.11 Å in the crystal)", "method": "Every value is calculated by DFT, and not measured, in our plane-wave PAW DFT code. Each is under its method's name: the screened hybrid HSE06; DD-r²SCAN, which is r²SCAN with a share of 1/ε∞ = 0.205 of unscreened exact exchange; the middle-range hybrid HISS; or plain r²SCAN, whose gap is too narrow. The cell has 144 sites, on r²SCAN's lattice, with one mean-value k-point and smooth cutoffs centred on 510 eV (HSE06 and HISS) and 570 eV (DD-r²SCAN and r²SCAN). Each charge's start came from a search of many sites, shapes and spins in r²SCAN and HSE06, on an earlier build. HSE06 relaxed those starts. To find two states that a downhill path joins, one charge's structure is then given the other charge and relaxed. Each method relaxed both states at those spins, and followed each along the line through the minima, with closed shells kept unpolarised. Lower electronic states were searched for at both minima's structures, and not at the other points. The points take a looser SCF tolerance than the default, which moved a test's energy by under 0.2 meV. Where the carrier leaves its orbital on the defect, the difference of the two curves is extended as a straight line. Levels have Kumagai and Oba's correction (Phys. Rev. B 89, 195205), and count from that method's own band edges. The ions beyond the cell are added, as a second vibration that a point charge displaces, to the relaxation energies, Huang–Rhys factors, light, barriers and cross-sections. Cross-sections follow Alkauskas, Yan and Van de Walle (Phys. Rev. B 90, 075202), on each method's anharmonic curves. All take HSE06's electron–phonon coupling with the bands within 26 meV of the edge, uncorrected for the cell's charge, and a point charge's Sommerfeld factor at HSE06's harmonic mean mass. That analysis is by our own code. There is no spin–orbit coupling, dispersion term, vibrational entropy or narrowing of the gap by vibrations.", "lab_check": {"result": "This kind missed most of the marks that were set before it was compared with measurements. Only its levels passed. The figures are HSE06's, mostly for Si, Ge and GaN, and no gate oxide or silicon nitride was checked.", "levels": "Passed in HSE06 and DD-r²SCAN, and missed in the other two. 55 of 57 were found, and missed by 0.13 eV on average (10% of the gap), and by up to 0.67. DD-r²SCAN's missed by 0.13, HISS's by 0.18 and r²SCAN's by 0.28. Differences within a host missed by 0.14 eV, which is 90% of their mean size, though those over 0.2 eV had the right sign in 93% of pairs. The only three in oxides (Ga₂O₃ and ZnO) were all about 0.4 eV too shallow (34 to 71% of their depth). HSE06's gaps of GaN and AlN are 8% too narrow, and the other hybrids' 5 to 16% too wide. Oxides' gaps may be further off.", "relaxation_energies": "Missed. 20 were too large by 0.17 eV on average (53% of the measured mean), as an offset and not a factor, and the other hybrids' were larger still. In GaN about 0.07 eV of that comes from how the measured ones are defined. Changes within a host were good to 28%, and those over 0.1 eV had the right sign in 96% of pairs. Ten phonon energies were 37% too low, largely as they leave out the ions beyond the cell.", "light": "Missed. All 16 energies were too low, by 0.45 eV on average (17%; DD-r²SCAN's missed by 12% and HISS's by 11%) and by up to 1.3 in ZnO, though changes over 0.2 eV within a host all had the right sign. Ten widths in GaN were within 11% on average, but their order was unreliable.", "cross_sections": "Missed badly. 30 of 44 got a value. The 16 that release under three times their relaxation energy were off by a median factor of 10, and by up to 10⁵. The other 14 were off by a median factor of about 6,000, and by up to 10¹⁰ or more, nearly all too low, as were all 7 at attractive centres.", "barriers": "Missed. The cross-sections' own had a value for only 11, which missed by 0.02 eV on average, or as much as their size. Of the 16 classical barriers on the curves, 8 were under 0.1 eV, and the rest were 0.12 to 2.3 eV. So a high barrier or a small cross-section here doesn't show that the real capture is slow."}, "known_error": "A random sample, of 69 levels of 25 defects, was repeated in HSE06 in a cell about twice as large, at one k-point. In gaps over 2 eV the levels moved by 0.3% of the gap on average, the relaxation energies by 1.5% of their mean and the barriers by 5% of theirs. In narrower gaps those were 1.3%, 7% and 27%, the last mostly in a few cases. Cross-sections typically moved under twofold, but at worst by over 10⁵ (in Ge). By the later, fuller set of those repeats, about one in nine distances between the minima, and one in seven Huang–Rhys factors, moved by 10% or more. Searching 26 crossings in all coordinates changed their barriers by about 20% of their mean, and lowered 5 by over 0.1 eV. In a small cell, VASP's HSE06 repeated 172 sums of the two relaxation energies to 0.3% of their mean in the wider gaps, and to 0.5% in the narrower. In one more it ended in another electronic state, and was 55% higher. A barrier that rests on an extended curve is rough. Searching 61 defects again, with three times the random moves, found a lower state at 7 of their 183 stable charges (4%).", "definitions": "Q is the mass-weighted distance along the straight line from the higher charge's minimum (x = 0) to the lower's (x = 1). A charge's relaxation energy is its energy at the other's structure above its own minimum. Its phonon energy is from the cell's curvature along Q about that minimum, and its Huang–Rhys factor counts the phonons in its relaxation. A barrier on the curves is the least classical energy at which the two states meet, with the carrier at its band's edge. Tunnelling or a crossing off the line can make a real activation energy far lower, and a repulsive centre's field adds to it. Marcus's is (released − λ)²/4λ, for the mean relaxation energy λ, where the two are within twofold. A capture is inverted if it releases more than the final charge's relaxation energy. Light's energies are vertical ones, between the level and that band's edge. They're given where they lie in the gap and both charges keep the carrier on the defect, and don't show that it glows. A width is at half height, for a Gaussian. It takes one vibration along the line for all those in the cell, and so is narrower than they would give wherever soft and stiff ones both take part. A cross-section is for direct capture by many phonons alone, into one final structure, and is the coefficient over √(3kT/m), with the density-of-states mass. It leaves out capture through excited or hydrogen-like states, other vibrations, Auger capture and light, so a real one can be far larger. The carrier is taken to be in its band, though many oxides trap holes by themselves. A host's atom between the sites, with an empty site beside it, has sometimes just swung aside by about 1 Å, with its bonds whole. A small v is a vacancy.", "notes_with_values_in_HSE06_unless_they_name_another_method": ["In this host HSE06 traps a hole with no defect, about 0.35 eV from its band's edge. So a defect binds one only by as much as its level is deeper than that.", "Some of these results are doubtful; see the notes after them."], "band_gap_eV": {"HSE06": 5.62, "DD-r²SCAN": 6.33, "HISS": 6.49, "r²SCAN": 4.47}, "level_above_valence_band_eV": {"HSE06": 2.22, "DD-r²SCAN": 2.48, "HISS": 2.77, "r²SCAN": 1.4}, "distance_between_the_minima_u½Å": {"HSE06": 3.44, "DD-r²SCAN": 3.36, "HISS": 3.42, "r²SCAN": 3.3}, "longest_move_of_an_atom_Å": {"HSE06": 0.43, "DD-r²SCAN": 0.42, "HISS": 0.43, "r²SCAN": 0.42}, "part_of_each_relaxation_energy_from_ions_beyond_the_cell_eV": 0.29, "states": [{"charge": 3, "net_spin_μB": 0, "structure_in_HSE06": "One C lies 0.88 Å from a 3-fold site of O, with 1 O at 1.29 Å and 2 Zr at 2.15 to 2.30 Å. One F lies on a 3-fold site of O, with 2 Hf at 2.16 to 2.22 Å, 1 C at 2.45 Å, 1 Zr at 2.52 Å and 4 O at 2.56 to 2.74 Å. Those two atoms are 2.45 Å apart. Of the host's other atoms, these have drawn apart: Zr–O from 2.16 to 2.95 Å.", "relaxation_energy_eV": {"HSE06": 1.35, "DD-r²SCAN": 1.4, "HISS": 1.48, "r²SCAN": 1.22}, "phonon_energy_meV": {"HSE06": 29, "DD-r²SCAN": 30, "HISS": 30, "r²SCAN": 29}, "Huang_Rhys_factor": {"HSE06": 40.0, "DD-r²SCAN": 40.0, "HISS": 43.0, "r²SCAN": 36.0}}, {"charge": 2, "net_spin_μB": 1, "structure_in_HSE06": "One C lies 0.60 Å from a 3-fold site of O, with 1 O at 1.41 Å, 2 Zr at 2.18 to 2.24 Å and 2 Hf at 2.47 to 2.84 Å. One F lies on a 3-fold site of O, with 2 Hf at 2.15 to 2.22 Å, 1 Zr at 2.46 Å, 4 O at 2.53 to 2.73 Å and 1 C at 2.79 Å. Those two atoms are 2.79 Å apart. Of the host's other atoms, these have drawn apart: Zr–O from 2.16 to 3.02 Å.", "relaxation_energy_eV": {"HSE06": 1.33, "DD-r²SCAN": 1.37, "HISS": 1.43, "r²SCAN": 1.24}, "phonon_energy_meV": {"HSE06": 30, "DD-r²SCAN": 31, "HISS": 32, "r²SCAN": 30}, "Huang_Rhys_factor": {"HSE06": 38.0, "DD-r²SCAN": 38.0, "HISS": 40.0, "r²SCAN": 36.0}}], "electron_capture": {"reaction": "C_O–F_O(+3) + e⁻ → C_O–F_O(+2)", "centre": "attractive", "energy_released_eV": {"HSE06": 3.4, "DD-r²SCAN": 3.85, "HISS": 3.72, "r²SCAN": 3.07}, "barrier_rests_on_an_extended_curve_in": "HSE06", "Marcus's_barrier_eV": {"HSE06": 0.79, "DD-r²SCAN": 1.1, "HISS": 0.88, "r²SCAN": 0.69}, "emitted_light_eV": {"HSE06": 2.06, "DD-r²SCAN": 2.48, "HISS": 2.29, "r²SCAN": 1.83}, "its_width_at_0_K_eV": {"HSE06": 0.52, "DD-r²SCAN": 0.53, "HISS": 0.54, "r²SCAN": 0.51}, "absorbed_light_that_frees_the_carrier_eV": {"HSE06": 4.75, "DD-r²SCAN": 5.24, "HISS": 5.21, "r²SCAN": 4.29}, "doubts_on_the_cross_section": "With the coupling at C_O–F_O(+3) instead, HSE06 gives 1.1e-23 cm². An attractive centre often captures much faster through its hydrogen-like states.", "direct_multiphonon_cross_section_at_300_K_cm²": {"HSE06": 9.1e-22, "DD-r²SCAN": "under 1e-24", "HISS": 3.3e-23, "r²SCAN": 4e-20}, "in_HSE06": {"coupling_eV_per_u½Å": 0.069, "coupling_taken_at": "C_O–F_O(+2)", "Sommerfeld_factor_at_300_K": 28.0, "coefficient_at_300_K_cm³_per_s": 7.9e-15, "cross_section_cm²": {"150 K": 6e-23, "450 K": 1.7e-20}, "its_activation_energy_near_300_K_eV": 0.16}}, "hole_capture": {"reaction": "C_O–F_O(+2) + h⁺ → C_O–F_O(+3)", "centre": "repulsive", "energy_released_eV": {"HSE06": 2.22, "DD-r²SCAN": 2.48, "HISS": 2.77, "r²SCAN": 1.4}, "barrier_on_the_curves_eV": {"r²SCAN": 0.01}, "Marcus's_barrier_eV": {"HSE06": 0.14, "DD-r²SCAN": 0.22, "HISS": 0.3, "r²SCAN": 0.01}, "emitted_light_eV": {"HSE06": 0.87, "DD-r²SCAN": 1.09, "HISS": 1.29, "r²SCAN": 0.18}, "its_width_at_0_K_eV": {"HSE06": 0.52, "DD-r²SCAN": 0.53, "HISS": 0.55}, "absorbed_light_that_frees_the_carrier_eV": {"HSE06": 3.56, "DD-r²SCAN": 3.85, "HISS": 4.2, "r²SCAN": 2.64}, "direct_multiphonon_cross_section_at_300_K_cm²": {"HSE06": 1.3e-21, "DD-r²SCAN": 1.5e-22, "HISS": 1.7e-23, "r²SCAN": 1.1e-19}, "its_range_among_the_hybrids_in_decades": 1.9, "in_HSE06": {"coupling_eV_per_u½Å": 0.0028, "coupling_taken_at": "C_O–F_O(+3)", "Sommerfeld_factor_at_300_K": 0.00048, "coefficient_at_300_K_cm³_per_s": 9.6e-15, "cross_section_cm²": {"150 K": 4.8e-23, "450 K": 8.8e-21}, "its_activation_energy_near_300_K_eV": 0.12}}, "agreement_between_methods": {"the_level_lies": {"in the gap's lower half": "HSE06, DD-r²SCAN, HISS and r²SCAN"}, "the_lower_barrier_on_the_curves_is": {"the hole's": "HSE06, DD-r²SCAN, HISS and r²SCAN"}, "the_electron's_capture_is": {"inverted": "HSE06, DD-r²SCAN, HISS and r²SCAN"}, "the_hole's_capture_is": {"inverted": "HSE06, DD-r²SCAN, HISS and r²SCAN"}, "range_of_λ_among_the_hybrids_as_percent_of_its_mean": 8}, "atoms_in_HSE06": {"orbital_that_takes_the_carrier": "By Löwdin's projections at x = 0.5 and one k-point, which can make like atoms differ, it has 51% on C1 (mostly p), 15% on O1 (mostly p), 8% on Hf4 (mostly d) and 8% on Zr2 (mostly d), and 1% on the half of the atoms that is furthest from the defect.", "bonds_and_near_distances_that_change_most_Å_from_+3_to_+2": ["Hf4–C1 3.039 → 2.471", "Hf3–C1 3.016 → 2.838", "O8–Zr1 2.996 → 3.148", "Hf3–O1 2.314 → 2.184", "O9–Hf4 2.086 → 2.216", "C1–O1 1.289 → 1.409"], "columns": "atom | place at x = 0, in Å from the defect's middle | move to x = 1, in Å | moments at x = 0 and 1, in μB | Bader charges likewise", "nearest_atoms": ["C1 | -0.28 0.19 -1.18 | -0.18 -0.10 -0.38 | 0.00 0.48 | 0.07 -0.55", "F1 | 0.28 -0.19 1.18 | -0.01 0.01 -0.05 | 0.00 0.01 | -0.81 -0.82", "O1 | 0.94 0.43 -1.49 | -0.04 -0.02 -0.12 | 0.00 0.15 | -1.28 -1.25", "Zr1 | 0.88 -1.59 -0.83 | -0.05 0.07 -0.03 | 0.00 0.03 | 2.56 2.58", "Hf2 | -1.60 -1.20 1.77 | 0.00 0.00 -0.01 | 0.00 0.01 | 2.81 2.80", "Zr2 | -1.94 1.74 -0.79 | 0.05 -0.08 -0.03 | 0.00 0.10 | 2.67 2.65", "O2 | -0.47 -2.53 0.47 | -0.02 0.03 -0.01 | 0.00 0.00 | -1.38 -1.39", "O3 | 2.75 0.50 0.89 | 0.00 0.00 0.00 | 0.00 0.00 | -1.38 -1.38", "O4 | -0.29 2.62 -2.14 | 0.04 0.06 0.01 | 0.00 0.00 | -1.37 -1.37", "O5 | -0.99 -0.15 3.51 | 0.01 0.00 -0.02 | 0.00 0.00 | -1.36 -1.36", "O6 | -2.35 0.52 0.97 | -0.01 -0.01 -0.01 | 0.00 0.01 | -1.38 -1.38", "O7 | 0.17 -0.15 -4.04 | 0.02 0.03 -0.13 | 0.00 0.02 | -1.38 -1.36", "Hf3 | 1.05 1.62 -3.47 | -0.02 -0.02 0.03 | 0.00 0.02 | 2.77 2.78", "Hf4 | -1.57 -1.26 -3.51 | 0.08 0.09 0.11 | 0.00 0.10 | 2.76 2.74", "O8 | 1.59 -4.42 -1.49 | 0.04 -0.06 -0.04 | 0.00 0.00 | -1.37 -1.37", "O9 | -3.09 -2.15 -4.64 | 0.00 0.01 0.03 | 0.00 0.01 | -1.37 -1.38"]}, "curves_in_HSE06": {"columns": "x | Q in u½Å | the cell's energy in eV above its own minimum, of C_O–F_O(+3) | of C_O–F_O(+2). Brackets mark a point that the curve leaves out, as one charge's electrons are changing their state there or before it, and a dash one that wasn't obtained.", "points": ["-1.38 | -4.74 | 2.612 | (5.530)", "-1.03 | -3.55 | 1.413 | (4.172)", "-0.69 | -2.38 | 0.615 | 2.924", "-0.35 | -1.21 | 0.153 | 1.882", "0.00 | 0.00 | 0.000 | 1.048", "0.25 | 0.86 | 0.071 | 0.604", "0.50 | 1.72 | 0.277 | 0.279", "0.75 | 2.58 | 0.608 | 0.074", "1.00 | 3.44 | 1.064 | 0.000", "1.62 | 5.57 | 2.847 | 0.654", "1.86 | 6.40 | (3.986) | 1.461", "2.08 | 7.16 | (5.420) | 2.667"]}, "repeats": {"HSE06_in_96_sites_at_one_k_point": {"level_above_valence_band_eV": 2.32, "distance_u½Å": 3.46, "relaxation_energies_eV": [1.36, 1.33], "barriers_eV": {"electron": 1.03, "hole": 0.24}, "sum_of_that_cell's_own_two_relaxation_energies_at_those_structures_eV": {"HSE06 in our DFT code": 2.031, "HSE06 in VASP 6.6.1, at 600 eV": 2.034}}}, "host_crystal": {"primitive_cell_Å": ["0.0000 5.0511 0.0000", "-0.0077 0.0000 5.0781", "5.2654 0.0000 -0.0080"], "supercell_matrix": [[-2, 1, -1], [1, -2, -1], [-1, -2, 1]], "nearest_image_Å": 12.5, "means_over_directions_in_r²SCAN": {"optical_permittivity": 4.88, "static_permittivity": 23.6, "mean_longitudinal_optical_phonon_meV": 83}, "masses_of_one_band_and_valley_in_HSE06": {"electron": {"density_of_states": 1.8, "harmonic_mean": 1.8}, "hole": {"density_of_states": 2.5, "harmonic_mean": 1.7}}}, "notes_on_the_results": {"notes_with_values_in_HSE06_unless_they_name_another_method": ["This C_O–F_O(+3) lies 0.67 eV above the lowest that was found at that charge, and so is metastable. The level between the two charges' lowest states is at 2.90 eV from the valence band's edge.", "At its own structure C_O–F_O(+3) has a lower electronic state than the one whose values are given: by 0.09 eV in DD-r²SCAN (net spin 0 μB), 0.03 eV in HISS (net spin 0 μB) and 0.08 eV in r²SCAN (net spin 0 μB).", "At the other charge's structure C_O–F_O(+3) has a lower electronic state than the one whose values are given: by 0.47 eV in HSE06 (net spin 2 μB), 0.48 eV in DD-r²SCAN (net spin 0 μB), 0.58 eV in HISS (net spin 2 μB) and 0.50 eV in r²SCAN (net spin 2 μB).", "C_O–F_O(+2) is never the lowest charge (a negative U), by at least 0.02 eV: +3 and +1 are equal at 2.88 eV from the valence band's edge.", "In the search for starts this pair at +3 lay above its separated parts at every Fermi level, so there it isn't bound, and would last only while they can't move."]}, "run_times": ["HSE06 relaxation and search for lower electronic states in our DFT code, 4 runs (144 atoms): 32 to 66 s each on one H100.", "HSE06 in our DFT code: both charges' relaxations, the points of both curves, and the searches for lower electronic states, 2 runs (96 to 144 atoms): 309 s each on one H100.", "HSE06 relaxation of the perfect supercell, and band edges in the primitive cell, in our DFT code, 2 runs (96 to 144 atoms): 12 to 24 s each on one H200.", "HSE06 electron–phonon couplings with the band edges in our DFT code (144 atoms): 143 s on one H100.", "DD-r²SCAN in our DFT code: both charges' relaxations, the points of both curves, and the searches for lower electronic states (144 atoms): 538 s on one H100.", "DD-r²SCAN relaxation of the perfect supercell, and band edges in the primitive cell, in our DFT code (144 atoms): 31 s on one H200.", "HISS in our DFT code: both charges' relaxations, the points of both curves, and the searches for lower electronic states (144 atoms): 551 s on one H100.", "HISS relaxation of the perfect supercell, and band edges in the primitive cell, in our DFT code (144 atoms): 34 s on one H200.", "r²SCAN in our DFT code: both charges' relaxations, the points of both curves, and the searches for lower electronic states (144 atoms): 2,624 s on 32 vCPUs (AMD EPYC 9755).", "r²SCAN relaxation of the perfect supercell, and band edges in the primitive cell, in our DFT code (144 atoms): 30 s on 32 vCPUs (AMD EPYC)."]}